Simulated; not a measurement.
{"formula": "BeH2", "space_group": "Ibam", "property": "the elastic constants, and the bulk, shear and Young's moduli", "method": {"name": "small strains, starting from the crystal as relaxed in r²SCAN+D3", "program": "our DFT code", "run_in": "r²SCAN+D3", "as_run": ["Our DFT code strained the relaxed crystal, in r²SCAN+D3."], "by_quantity": ["bulk modulus: r²SCAN+D3, Hill's mean"], "in_general": "The cell is strained slightly along each independent direction, its atoms are relaxed, and the elastic constants are read from the stresses, in the ground state's own method and magnetic order. The moduli are Hill's means for a dense polycrystal at 0 K. They say how a perfect crystal gives at first, and nothing of when it yields or breaks. Our DFT code, VASP or ABINIT gives the forces and stresses, and our own scripts fit the constants to them. Outside our DFT code they also relax the atoms, and they correct VASP's stress for its cutoff."}, "notes": ["Our DFT code strained the relaxed crystal, in r²SCAN+D3."], "structure": {"cell": {"a": 4.031, "b": 8.855, "c": 7.572}, "sites": [["Be", "4a", 0, 0, 0.25], ["Be", "8j", 0.1232, 0.1682, 0], ["H", "8j", 0.228, 0.8138, 0], ["H", "16k", 0.2307, 0.0887, 0.1525]], "relaxed_in": "r²SCAN+D3", "starting_structure": "a measured one from the Crystallography Open Database"}, "values": {"bulk_modulus_in_GPa": 30, "shear_modulus_in_GPa": 28, "Young's_modulus_in_GPa": 64}, "notes_on_the_results": {"notes": ["Elastic constants in GPa (atoms relaxed under strains of about 1%, x along a and y in the plane of a and b): C₁₁ = 57.1, C₁₂ = 3.2, C₁₃ = 3.6, C₂₂ = 78.0, C₂₃ = 14.2, C₃₃ = 98.4, C₄₄ = 34.5, C₅₅ = 16.0, C₆₆ = 27.2.", "A polycrystal, by Hill's mean: bulk modulus 29.5 GPa, shear modulus 28.2 GPa, Young's modulus 64.2 GPa, Poisson's ratio 0.14."]}, "run_times": {"this_calculation": ["Our DFT code, r²SCAN+D3 relaxation in a fixed cell for the elastic constants, 7 runs (18 atoms, 144 k-points): from 4 s (1 step) to 13 s (4 steps) on 16 vCPUs, summing to 55 s."]}}